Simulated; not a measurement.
{"formula": "V6O5F19", "space_group": "P1", "property": "Bader charges", "method": {"name": "r²SCAN+U+rVV10 (U = 1 eV on V), with Bader's analysis of the density", "program": "our DFT code", "known_error": "In our tests on over 100 crystals, our DFT code's and VASP's mean charges of an element differed by 0.01 e in the median, and by about 0.3 e at most, in perchlorates, where our DFT code's match a calculation with all the electrons."}, "notes": ["Sites are numbered by element in the order of the structure's list, and are given only where an element's atoms differ by 0.05 e or more.", "A Bader charge is not an oxidation state: in a salt it's usually smaller, and in an alloy it also counts how the atoms share the space.", "Our own script averages the atoms' charges, and gives any maximum of the density on a bond between two like atoms of a non-metal or metalloid to those atoms.", "The remaining notes are on the crystal's structure and ground state.", "In our tests on five chlorides and bromides, the gap in r²SCAN with a U was up to 1.5 eV too narrow. We have tested no fluoride, whose gap may be several eV too narrow.", "r²SCAN+U+rVV10 can choose the wrong magnetic order, or give one to a crystal that really has none.", "A U can give moments to a compound with one d electron that really has none, as it does the metal SrVO₃, and VO₂, whose ions really pair."], "caution": "The crystal's structure or ground state is in some doubt; see the notes after the results.", "values": {"mean_charges_e": {"V": 2.48, "O": -0.76, "F": -0.58}, "charges_of_unlike_sites_e": {"V1": 2.47, "V2": 2.51, "V3": 2.49, "V4": 2.47, "V5": 2.42, "V6": 2.5, "O1": -0.71, "O2": -0.79, "O3": -0.71, "O4": -0.78, "O5": -0.8, "F1": -0.53, "F2": -0.54, "F3": -0.55, "F4": -0.67, "F5": -0.62, "F6": -0.66, "F7": -0.66, "F8": -0.54, "F9": -0.55, "F10": -0.54, "F11": -0.54, "F12": -0.54, "F13": -0.56, "F14": -0.61, "F15": -0.68, "F16": -0.67, "F17": -0.55, "F18": -0.53, "F19": -0.55}, "mean_basin_volumes_Å3": {"V": 6.4, "O": 13.7, "F": 13.8}}, "structure": {"cell": {"a": 5.045, "b": 5.376, "c": 13.771, "alpha": 81.21, "beta": 89.9, "gamma": 89.11}, "sites": [["V", "1a", 0, 0, 0], ["V", "1a", 0.0318, 0.4339, 0.3371], ["V", "1a", 0.1481, 0.7258, 0.682], ["V", "1a", 0.5117, 0.4838, 0.0149], ["V", "1a", 0.546, 0.9063, 0.3425], ["V", "1a", 0.645, 0.1947, 0.6653], ["O", "1a", 0.3558, 0.2333, 0.0459], ["O", "1a", 0.388, 0.9, 0.706], ["O", "1a", 0.7611, 0.8447, 0.9691], ["O", "1a", 0.8561, 0.6854, 0.3081], ["O", "1a", 0.8873, 1.0163, 0.6406], ["F", "1a", 0.1748, 0.7339, 0.5563], ["F", "1a", 0.1708, 0.3921, 0.2251], ["F", "1a", 0.1832, 0.0723, 0.8927], ["F", "1a", 0.244, 0.7216, 0.0405], ["F", "1a", 0.281, 0.4142, 0.7085], ["F", "1a", 0.2571, 0.0823, 0.3758], ["F", "1a", 0.3397, 0.5853, 0.3728], ["F", "1a", 0.4493, 0.2324, 0.5601], ["F", "1a", 0.4398, 0.5648, 0.8908], ["F", "1a", 0.4502, 0.9034, 0.2223], ["F", "1a", 0.6745, 0.1768, 0.7915], ["F", "1a", 0.6714, 0.8355, 0.4603], ["F", "1a", 0.6771, 0.5239, 0.1221], ["F", "1a", 0.7773, 0.5006, 0.64], ["F", "1a", 0.7524, 0.2023, 0.3107], ["F", "1a", 0.8373, 0.3288, 0.9748], ["F", "1a", 0.9519, 0.6874, 0.7872], ["F", "1a", 0.9481, 0.3443, 0.4594], ["F", "1a", 0.9448, 0.0072, 0.1242]], "relaxed_in": "r²SCAN+U+rVV10 (U = 1 eV on V)", "starting_structure": "a calculated one from the Materials Project"}, "ground_state": {"method": "r²SCAN+U+rVV10", "program": "our DFT code", "energy_above_hull_meV_per_atom": 27, "magnetic_order": "antiferromagnetic"}, "notes_on_the_results": {"notes": ["The remaining notes are on the crystal's structure and ground state.", "The crystal's relaxation moved far from the starting structure.", "Started from a learned potential's guess instead, DFT relaxes the crystal into another form, with space group P1 and 11.84 Å³ per atom, which is 6 meV per atom lower.", "Another structure of this formula, one from the Materials Project in space group P1 too but with its atoms arranged differently, lies 12 meV per atom below the crystal."]}, "run_times": {"this_property": ["Our DFT code, r²SCAN+U+rVV10 single point with Bader charges (60 atoms, 60 k-points, spin-polarised): 32 min on 16 vCPUs (Intel Xeon)."]}}